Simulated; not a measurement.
{"formula": "Th2Cd3Sn3", "space_group": "Pmmm", "property": "Bader charges", "method": {"name": "r²SCAN, with Bader's analysis of the density", "program": "our DFT code", "known_error": "In our tests on over 100 crystals, our DFT code's and VASP's mean charges of an element differed by 0.01 e in the median, and by about 0.3 e at most, in perchlorates, where our DFT code's match a calculation with all the electrons."}, "notes": ["Sites are numbered by element in the order of the structure's list, and are given only where an element's atoms differ by 0.05 e or more.", "A Bader charge is not an oxidation state: in a salt it's usually smaller, and in an alloy it also counts how the atoms share the space.", "Our own script averages the atoms' charges, and gives any maximum of the density on a bond between two like atoms of a non-metal or metalloid to those atoms.", "Electrons between the atoms, as in an electride, count as an atom's unless the density has a maximum there.", "The values leave out spin–orbit coupling."], "structure": {"cell": {"a": 4.698, "b": 4.851, "c": 9.131}, "sites": [["Th", "2q", 0, 0, 0.2567], ["Cd", "1e", 0, 0.5, 0], ["Cd", "2t", 0.5, 0.5, 0.2374], ["Sn", "1b", 0.5, 0, 0], ["Sn", "1d", 0.5, 0, 0.5], ["Sn", "1g", 0, 0.5, 0.5]], "relaxed_in": "r²SCAN", "starting_structure": "a calculated one from the Alexandria database"}, "values": {"mean_charges_e": {"Th": 1.47, "Cd": -0.3, "Sn": -0.68}, "charges_of_unlike_sites_e": {"Cd1": -0.34, "Cd2": -0.28, "Sn1": -0.75, "Sn2": -0.68, "Sn3": -0.62}, "mean_basin_volumes_Å3": {"Th": 25.0, "Cd": 24.0, "Sn": 28.8}}, "ground_state": {"method": "r²SCAN", "program": "our DFT code", "energy_above_hull_meV_per_atom": 29, "magnetic_order": "none"}, "run_times": {"this_property": ["Our DFT code, r²SCAN single point with Bader charges (8 atoms, 450 k-points): 56 s on 4 vCPUs (Intel Xeon)."]}}